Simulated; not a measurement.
{"formula": "Sr7GeN6", "space_group": "Pbcn", "property": "electric field gradients and quadrupole couplings", "method": {"name": "r²SCAN", "program": "dft", "known_error": "In our tests on 74 crystals, 83 quadrupole couplings of various elements lay typically 10% from the measured ones, and within 25% four times in five, though small ones can be far off."}, "notes": ["The gradients are for atoms at rest. Vzz is the tensor's principal value of largest size. A coupling is the size of eQVzz/h, for the isotope's tabulated quadrupole moment Q (Stone, IAEA, INDC(NDS)-0833, 2021). A site's number counts its element's sites in the structure's order.", "The remaining notes are on the crystal's structure and ground state.", "The gap in r²SCAN is typically 20 to 30% too narrow, by our tests."], "caution": "Some of these results are doubtful; see the notes after them.", "structure": {"cell": {"a": 11.555, "b": 6.565, "c": 13.832}, "sites": [["Sr", "4c", 0, 0.0624, 0.25], ["Sr", "8d", 0.0383, 0.2367, 0.5211], ["Sr", "8d", 0.205, 0.3914, 0.1228], ["Sr", "8d", 0.2253, 0.3555, 0.8741], ["Ge", "4c", 0, 0.5725, 0.25], ["N", "8d", 0.0448, 0.4043, 0.3559], ["N", "8d", 0.1264, 0.2572, 0.7091], ["N", "8d", 0.1661, 0.0945, 0.9975]], "relaxed_in": "r²SCAN", "starting_structure": "a measured one from the Crystallography Open Database"}, "values": {"sites": {"Sr1": {"Vzz_1e21_V_per_m2": -16.5, "asymmetry": 0.17, "isotope": "87Sr", "quadrupole_coupling_size_MHz": 122, "highest_NQR_line_MHz": 20.2}, "Sr2": {"Vzz_1e21_V_per_m2": -7.33, "asymmetry": 0.75, "isotope": "87Sr", "quadrupole_coupling_size_MHz": 54.0, "highest_NQR_line_MHz": 8.59}, "Sr3": {"Vzz_1e21_V_per_m2": 7.59, "asymmetry": 0.28, "isotope": "87Sr", "quadrupole_coupling_size_MHz": 56.0, "highest_NQR_line_MHz": 9.27}, "Sr4": {"Vzz_1e21_V_per_m2": -11.3, "asymmetry": 0.48, "isotope": "87Sr", "quadrupole_coupling_size_MHz": 83.4, "highest_NQR_line_MHz": 13.6}, "Ge": {"Vzz_1e21_V_per_m2": -1.01, "asymmetry": 0.81, "isotope": "73Ge", "quadrupole_coupling_size_MHz": 4.77, "highest_NQR_line_MHz": 0.751}, "N1": {"Vzz_1e21_V_per_m2": 3.04, "asymmetry": 0.89, "Vzz_axis": "towards a neighbouring Ge", "isotope": "14N", "quadrupole_coupling_size_MHz": 1.5, "highest_NQR_line_MHz": 1.46}, "N2": {"Vzz_1e21_V_per_m2": 3.62, "asymmetry": 0.23, "Vzz_axis": "towards a neighbouring Ge", "isotope": "14N", "quadrupole_coupling_size_MHz": 1.79, "highest_NQR_line_MHz": 1.45}, "N3": {"Vzz_1e21_V_per_m2": -2.03, "asymmetry": 0.77, "Vzz_axis": "at 47° to its shortest bond (to Sr)", "isotope": "14N", "quadrupole_coupling_size_MHz": 1.0, "highest_NQR_line_MHz": 0.944}}}, "ground_state": {"method": "r²SCAN", "program": "dft", "energy_above_hull_meV_per_atom": 0, "magnetic_order": "none"}, "notes_on_the_results": {"notes": ["By Löwdin's projections, N1's p orbital along the axis of Vzz holds 1.32 electrons, and the two across it 1.47 each on average; N2's p orbital along the axis of Vzz holds 1.30 electrons, and the two across it 1.48 each on average; N3's p orbital along the axis of Vzz holds 1.44 electrons, and the two across it 1.37 each on average. These counts move charge from anions to cations, so they compare only between sites with like neighbours, and to about 0.03 electron. In our tests an imbalance of under 0.2 electron followed the gradient poorly.", "Where the asymmetry is near 1, Vzz's sign and axis say little."]}, "run_times": {"this_property": ["r²SCAN single point with electric field gradients (56 atoms, 40 k-points): 36 s on 16 vCPUs (AMD EPYC).", "r²SCAN single point (56 atoms, 40 k-points): 52 s on 16 vCPUs (AMD EPYC).", "Together these used 23 vCPU-minutes."]}}